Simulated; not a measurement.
{"formula": "C12H30N2O7", "space_group": "R3", "property": "orbital make-up of the electronic states", "method": {"name": "r²SCAN+rVV10, with Löwdin's projections of the states", "program": "our DFT code", "known_error": "In our tests on 61 crystals, our DFT code and VASP agreed within 0.05 eV on a centre and 1 point on a share nine times in ten, but another choice of orbitals often changes a share by 10 to 60% of itself, and typically moves a centre by 0.1 eV, or by 0.3 for an early metal's d and 0.7 for a metal's p."}, "notes": ["Our DFT code projects the states on free atoms' orbitals, made orthogonal by Löwdin's method, and our own script averages over energy, so counts and shares are approximate.", "A shell's centre is the mean energy of the middle 80% of its filled states, over all its element's atoms, and its marks are the means around their 10% and 90% points. Its count includes its share of the bonds, so a formally empty shell has one too.", "Energies are from the valence-band top, and states are counted down to −12 eV. A shell may have gaps between its marks, so its centre is a mean and needn't be a level. Weight in a distant band can pull a mark far out, and the centre too.", "The shares of the highest filled and the lowest empty state are means over any states that are degenerate with them. Those within 0.3 eV can differ, since a flatter band nearby can outweigh that state.", "The rest of the states lies in shells that aren't named, such as most elements' outer s, or in no orbital, as between the atoms.", "The remaining notes are on the crystal's structure and ground state.", "In a crystal of molecules, the gap in r²SCAN+rVV10 was typically 35 to 45% narrower than by G₀W₀ in our tests."], "caution": "Some of these results are doubtful; see the notes after them.", "values": {"filled_shells": {"C 2p": {"electrons_per_atom": 2.8, "centre_eV": -5.66, "lower_mark_eV": -8.8, "upper_mark_eV": -2.7}, "H 1s": {"electrons_per_atom": 0.6, "centre_eV": -5.72, "lower_mark_eV": -10.1, "upper_mark_eV": -2.1}, "O 2p": {"electrons_per_atom": 4.7, "centre_eV": -3.77, "lower_mark_eV": -8.4, "upper_mark_eV": -1.1}, "N 2p": {"electrons_per_atom": 3.1, "centre_eV": -5.42, "lower_mark_eV": -10.6, "upper_mark_eV": -0.1}}, "shares_within_0.3_eV_of_the_valence_band_top_percent": {"N 2p": 60, "H 1s": 17, "C 2p": 10, "O 2p": 5, "the rest": 8}, "shares_within_0.3_eV_of_the_conduction_band_bottom_percent": {"H 1s": 40, "C 2p": 22, "O 2p": 2, "N 2p": 1, "the rest": 35}, "shares_of_the_highest_filled_state_percent": {"N 2p": 61, "H 1s": 17, "C 2p": 10, "O 2p": 4, "the rest": 8}, "shares_of_the_lowest_empty_state_percent": {"H 1s": 39, "C 2p": 24, "N 2p": 2, "O 2p": 2, "the rest": 32}}, "structure": {"cell": {"a": 11.722, "c": 9.448}, "sites": [["C", "9b", 0.0027, 0.1207, 0], ["C", "9b", 0.0532, 0.9136, 0.5681], ["C", "9b", 0.1365, 0.7024, 0.2133], ["C", "9b", 0.1752, 0.4318, 0.7634], ["H", "9b", 0.0237, 0.4776, 0.951], ["H", "9b", 0.0289, 0.7247, 0.5471], ["H", "9b", 0.052, 0.1978, 0.512], ["H", "9b", 0.074, 0.9347, 0.6805], ["H", "9b", 0.1046, 0.2017, 1.0009], ["H", "9b", 0.0854, 0.347, 0.7231], ["H", "9b", 0.1469, 0.0342, 0.8907], ["H", "9b", 0.1326, 0.0242, 0.2773], ["H", "9b", 0.1525, 0.747, 0.765], ["H", "9b", 0.1626, 0.749, 0.1087], ["O", "3a", 0, 0, 0.3682], ["O", "9b", 0.148, 0.4542, 0.904], ["O", "9b", 0.1771, 0.7963, 0.3238], ["N", "3a", 0, 0, 0.0454], ["N", "3a", 0, 0, 0.5156]], "relaxed_in": "r²SCAN+rVV10", "starting_structure": "a measured one from the Crystallography Open Database"}, "ground_state": {"method": "r²SCAN+rVV10", "program": "our DFT code", "energy_above_hull_meV_per_atom": 198, "magnetic_order": "none"}, "notes_on_the_results": {"notes": ["What a shell has below the lowest energy that is counted, as in the 2s bands of N, O and F, is left out, so its count can be short. That limit may run through a band here, so the marks and centres of H 1s and N 2p may depend on it.", "The remaining notes are on the crystal's structure and ground state.", "Its volume ends 7% smaller than in the measured structure from which it began. The calculation leaves out thermal and zero-point expansion."]}, "run_times": {"this_property": ["Our DFT code, r²SCAN+rVV10 single point with density of states (51 atoms, 4×4×4 k-mesh, 8×8×8 k-mesh for the density of states): 74 s on 16 vCPUs (AMD EPYC)."]}}